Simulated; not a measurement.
{"formula": "CaNb2O6", "space_group": "C2/m", "property": "orbital make-up of the electronic states", "method": {"name": "r²SCAN, with Löwdin's projections of the states", "program": "our DFT code", "known_error": "In our tests on 61 crystals, our DFT code and VASP agreed within 0.05 eV on a centre and 1 point on a share nine times in ten, but another choice of orbitals often changes a share by 10 to 60% of itself, and typically moves a centre by 0.1 eV, or by 0.3 for an early metal's d and 0.7 for a metal's p."}, "notes": ["Our DFT code projects the states on free atoms' orbitals, made orthogonal by Löwdin's method, and our own script averages over energy, so counts and shares are approximate.", "A shell's centre is the mean energy of the middle 80% of its filled states, over all its element's atoms, and its marks are the means around their 10% and 90% points. Its count includes its share of the bonds, so a formally empty shell has one too.", "What a shell has below the lowest energy that is counted, as in the 2s bands of N, O and F, is left out, so its count can be short.", "Energies are from the valence-band top, and states are counted down to −12 eV. A shell may have gaps between its marks, so its centre is a mean and needn't be a level. Weight in a distant band can pull a mark far out, and the centre too.", "The shares of the highest filled and the lowest empty state are means over any states that are degenerate with them. Those within 0.3 eV can differ, since a flatter band nearby can outweigh that state.", "The rest of the states lies in shells that aren't named, such as most elements' outer s, or in no orbital, as between the atoms. Most metals' empty p shells aren't projected on, so their neighbours' counts and shares take in part of that weight.", "The empty d shell of Ca is projected on for the shares, and not for the counts.", "The d shell of Ca is wide enough to take in part of the neighbours' states, so its weight in the filled states can be too high.", "The remaining notes are on the crystal's structure and ground state.", "In a wide-gap oxide of Ti, V, Nb, Ta, Mo or W, the gap in r²SCAN is typically 0 to 15% below the measured edge of absorption, by our tests."], "values": {"filled_shells": {"Nb 4d": {"electrons_per_atom": 2.5, "centre_eV": -3.09, "lower_mark_eV": -4.5, "upper_mark_eV": -1.4}, "O 2p": {"electrons_per_atom": 4.9, "centre_eV": -1.77, "lower_mark_eV": -4.0, "upper_mark_eV": -0.4}}, "shares_within_0.3_eV_of_the_valence_band_top_percent": {"O 2p": 96, "Ca 3d": 1, "Nb 4d": 1, "the rest": 2}, "shares_within_0.3_eV_of_the_conduction_band_bottom_percent": {"Nb 4d": 79, "O 2p": 15, "Ca 3d": 2, "the rest": 3}, "shares_of_the_highest_filled_state_percent": {"O 2p": 98, "the rest": 2}, "shares_of_the_lowest_empty_state_percent": {"Nb 4d": 82, "O 2p": 13, "Ca 3d": 4, "the rest": 1}}, "structure": {"cell": {"a": 9.99, "b": 3.816, "c": 7.229, "beta": 115.86}, "sites": [["Ca", "2a", 0, 0, 0], ["Nb", "4i", 0.1799, 0, 0.6305], ["O", "4i", 0.0182, 0, 0.6888], ["O", "4i", 0.2994, 0, 0.432], ["O", "4i", 0.3377, 0, 0.8804]], "relaxed_in": "r²SCAN", "starting_structure": "a calculated one from the Alexandria database"}, "ground_state": {"method": "r²SCAN", "program": "our DFT code", "energy_above_hull_meV_per_atom": 16, "magnetic_order": "none"}, "notes_on_the_results": {"notes": ["The remaining notes are on the crystal's structure and ground state.", "The crystal lies 16 meV per atom above another structure of this formula, a measured one (COD 9000191) in space group Pbcn."]}, "run_times": {"this_property": ["Our DFT code, r²SCAN single point with density of states, 2 runs (9 atoms, 8×8×8 k-mesh, 17×17×17 k-mesh for the density of states): 30 to 33 s each on 16 vCPUs (AMD EPYC).", "Of these, the runs added for the analysis of the shells (methods run: r²SCAN) used 8.0 vCPU-minutes.", "Of these, the runs added for the analysis of the band edges (methods run: r²SCAN) used 8.8 vCPU-minutes.", "A calculation may also rest on runs that weren't added for it."]}}